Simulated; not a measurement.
{"formula": "Ti3SeBr7", "space_group": "P3", "property": "relaxed structure and formation energy", "method": {"name": "r²SCAN+U+rVV10 (U = 1.4 eV on Ti)", "program": "dft", "known_error": "On oxides and halides with a U in our tests, it missed measured formation enthalpies by 0.03 eV per atom and volumes by 2% on average. Its competing phases and elements may have used any of our builds. Put on one zero, their energies agreed within 0.13 meV per atom in nine of ten, but about one magnetic run in fifty ended in another state."}, "notes": ["A learned potential took the relaxation's first steps, and DFT finished it. No distortion of lower symmetry was looked for, except any that an order of spins or orbitals brings, so the crystal may be unstable against one.", "The hull is built from a list of measured and predicted phases of these elements, in the same method. Most of those were relaxed by a learned potential and then loosely by DFT, which in a few left the potential's cell as it was.", "The energies of the metals with a U, and of O₂, F₂ and Cl₂, each have a shift that is fitted to measured formation enthalpies.", "A label such as Br1 counts that element's sites, in the structure's order.", "In our tests on five chlorides and bromides, the gap in r²SCAN with a U was up to 1.5 eV too narrow.", "r²SCAN+U+rVV10 can choose the wrong magnetic order, or give one to a crystal that really has none.", "A U can give moments to a compound with one d electron that really has none, as it does the metal SrVO₃, and VO₂, whose ions really pair.", "With a U, an order of the d orbitals can distort a crystal far more than it really does."], "caution": "Some of these results are doubtful; see the notes after them.", "values": {"formation_energy_eV_per_atom": -1.394, "energy_above_hull_meV_per_atom": 10, "band_gap_eV": 1.46, "gap_is_direct": false, "least_direct_gap_eV": 1.52, "density_g_per_cm3": 4.37, "volume_Å3_per_atom": 27.03, "magnetic_order": "ferromagnetic", "kind_of_order_is_decided_in_this_method": false, "net_moment_μB_per_formula_unit": 3.0, "dimensions_of_bonding": 2, "is_polar": true, "nearest_neighbours_Å": {"Ti–Br": 2.55, "Ti–Se": 2.55}, "neighbours": {"Ti": "1 Se at 2.55 Å and 5 Br at 2.55 to 2.73 Å [TiSeBr₅ octahedron, angles 85 to 94°]", "Se": "3 Ti at 2.55 Å", "Br1": "3 Ti at 2.73 Å", "Br2": "2 Ti at 2.58 and 2.63 Å (97° apart)", "Br3": "2 Ti at 2.55 and 2.62 Å (86° apart)"}, "shortest_distances_of_other_pairs_Å": {"Ti–Ti": 3.54}, "lowest_mixture_of_other_formulas": [{"formula": "TiBr3", "space_group": "P-1", "share_of_atoms": 0.849, "formation_energy_eV_per_atom": -1.432, "structure_is_from": "the Materials Project"}, {"formula": "Ti2Se3", "space_group": "P-31c", "share_of_atoms": 0.151, "formation_energy_eV_per_atom": -1.247, "structure_is_from": "the Materials Project"}], "energy_above_that_mixture_meV_per_atom": 10}, "structure": {"cell": {"a": 7.439, "c": 6.203}, "sites": [["Ti", "3d", 0.1579, 0.3171, 0], ["Se", "1a", 0, 0, 0.2451], ["Br", "1b", "1/3", "2/3", 0.7515], ["Br", "3d", 0.0059, 0.4996, 0.2282], ["Br", "3d", 0.3277, 0.1712, 0.7515]], "relaxed_in": "r²SCAN+U+rVV10 (U = 1.4 eV on Ti)", "before_relaxation": {"source": "a calculated one, made by putting other elements into a structure from the Materials Project or the Crystallography Open Database and relaxing it with the learned potential PET-OMat", "space_group": "P3m1", "cell": {"a": 7.322, "c": 6.877}, "sites": [["Ti", "3d", 0.1478, 0.8522, 0], ["Se", "1a", 0, 0, 0.2428], ["Br", "1b", "1/3", "2/3", 0.7875], ["Br", "3d", 0.4982, 0.5018, 0.2003], ["Br", "3d", 0.8365, 0.1635, 0.7665]]}}, "notes_on_the_results": {"notes": ["The crystal's relaxation began in space group P3m1 with 11 atoms in the primitive cell, and didn't keep that symmetry.", "Through its 1 Se and 5 Br, Ti shares edges with 4 Ti.", "The strongest bonds, judged by their lengths, form layers, and the shortest contact between those is Se–Br at 3.79 Å.", "The formation energy is relative to Ti's fitted energy, trigonal Se and solid Br₂.", "Another structure of this formula, one from Alexandria in space group P3m1, lies 1 meV per atom above the crystal, which counts as a tie, and has nearly the same volume.", "The magnetic order is undecided, since an order that lay near or below parallel spins in rougher runs has no final run on this structure.", "Occupations of the d shells' natural orbitals, out of 1 for each spin, with U = 1.4 eV on Ti: Ti, majority 0.96, 0.31, 0.26, 0.13, 0.11 and minority 0.26, 0.23, 0.09 × 2, 0.06.", "The electrons with a U may settle in several states, and this is the lowest that a search found in this cell. The orbitals with a U have less symmetry than the starting structure, and the atoms were free to follow.", "The band gap is indirect, from M to Γ. Both edges of the gap belong to the majority spin. The least direct gap within one spin lies at M."]}, "run_times": {"relaxation_and_ground_state": ["r²SCAN+U+rVV10 single point, 7 runs: from 8 s (11 atoms, 36 k-points, light settings) to 22 s (22 atoms, 18 k-points, spin-polarised, light settings) on 4 vCPUs (AMD EPYC), summing to 1.8 min.", "r²SCAN+U+rVV10 single point, 35 runs (spin-polarised): from 10 s (22 atoms, 24 k-points, light settings) to 37 s (44 atoms, 9 k-points, light settings) on 16 vCPUs, summing to 10 min.", "r²SCAN+U+rVV10 relaxation, 14 runs (spin-polarised): from 19 s (11 atoms, 150 k-points, 2 steps) to 4.0 min (22 atoms, 108 k-points, 7 steps) on 16 vCPUs (AMD EPYC), summing to 18 min.", "r²SCAN+U+rVV10 search for the lowest filling of the orbitals, 2 runs (spin-polarised, light settings): 5.2 min (11 atoms, 8 k-points) and 8.3 min (22 atoms, 6 k-points) on 4 vCPUs (AMD EPYC).", "r²SCAN+U+rVV10 single point with band energies, 2 runs (11 atoms, 150 k-points, spin-polarised): 39 s (bands at 84 k-points) and 46 s (bands at 148 k-points) on 16 vCPUs (AMD EPYC).", "Together these used 9.0 vCPU-hours."]}}